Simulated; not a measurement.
{"formula": "Rb5Te2Cl2", "space_group": "Cmce", "property": "relaxed structure and formation energy", "method": {"name": "r²SCAN+rVV10", "program": "dft"}, "notes": ["The values with spin–orbit coupling rest on a further run, with no atom moved and the spins started along c. All the others leave it out.", "The hull is built from a list of measured and predicted phases of these elements, in the same method. Most of those were relaxed by a learned potential and then loosely by DFT, which in a few left the potential's cell as it was.", "A label such as Rb1 counts that element's sites, in the structure's order.", "The formation energy is relative to bcc Rb, trigonal Te and Cl₂ molecules.", "Our list of phases has no other structure of this formula, so none was compared.", "Where the moments lie on non-metals, the gap in r²SCAN+rVV10 can be far narrower than a hybrid functional's.", "r²SCAN+rVV10 can choose the wrong magnetic order, or give one to a crystal that really has none."], "caution": "Some of these results are doubtful; see the notes after them.", "structure": {"cell": {"a": 16.718, "b": 9.126, "c": 9.257}, "sites": [["Rb", "4a", 0, 0, 0], ["Rb", "16g", 0.1455, 0.1689, 0.3408], ["Te", "8f", 0, 0.1285, 0.6312], ["Cl", "8d", 0.2017, 0, 0]], "relaxed_in": "r²SCAN+rVV10", "before_relaxation": {"source": "a guess, made by putting other elements into a known structure and scaling its cell", "space_group": "Cmce", "cell": {"a": 17.626, "b": 9.138, "c": 9.153}, "sites": [["Rb", "4a", 0, 0, 0], ["Rb", "16g", 0.1313, 0.1639, 0.3381], ["Te", "8f", 0, 0.1287, 0.629], ["Cl", "8d", 0.2033, 0, 0]]}}, "values": {"formation_energy_eV_per_atom": -1.578, "energy_above_hull_meV_per_atom": 73, "cohesive_energy_eV_per_atom": 2.89, "band_gap_eV": 0.72, "gap_is_direct": false, "least_direct_gap_eV": 1.44, "density_g_per_cm3": 3.54, "volume_Å3_per_atom": 39.23, "magnetic_order": "ferromagnetic", "kind_of_order_is_decided_in_this_method": false, "net_moment_μB_per_formula_unit": 1.0, "formation_energy_with_spin_orbit_eV_per_atom": -1.577, "band_gap_with_spin_orbit_eV": 0.69, "dimensions_of_bonding": 3, "is_polar": false, "nearest_neighbours_Å": {"Rb–Cl": 3.33, "Te–Te": 3.38}, "neighbours": {"Rb1": "2 Cl at 3.37 Å and 4 Te (2 at 3.60 and 2 at 3.61 Å) [RbCl₂Te₄ octahedron]", "Rb2": "3 Cl (1 at 3.33, 1 at 3.49 and 1 at 3.64 Å) and 3 Te (1 at 3.62, 1 at 3.64 and 1 at 3.65 Å)", "Te": "1 Te at 3.38 Å and 8 Rb at 3.60 to 3.65 Å", "Cl": "7 Rb at 3.33 to 3.64 Å"}, "shortest_distances_of_other_pairs_Å": {"Rb–Rb": 3.88}, "lowest_mixture_of_other_formulas": [{"formula": "RbCl", "space_group": "Pm-3m", "share_of_atoms": 0.444, "formation_energy_eV_per_atom": -2.282, "structure_is_from": "the Materials Project"}, {"formula": "Rb5Te3", "space_group": "I4/m", "share_of_atoms": 0.444, "formation_energy_eV_per_atom": -1.175, "structure_is_by_analogy": true}, {"formula": "Rb2Te2", "space_group": "Pbam", "share_of_atoms": 0.111, "formation_energy_eV_per_atom": -1.033, "structure_is_from": "the Materials Project"}], "energy_above_that_mixture_meV_per_atom": 73}, "notes_on_the_results": {"notes": ["DFT reaches this structure both by itself and after a learned potential has taken the relaxation's first steps. No distortion of lower symmetry was looked for, except any that an order of spins or orbitals brings, so the crystal may be unstable against one.", "The RbCl in the mixture lies 5 meV per atom below its usual form, which is in space group Fm-3m (COD 9009736).", "The magnetic order is undecided, since the lowest states are too close to rank with confidence.", "The band gap runs from the top of the valence bands at Γ in the majority spin to the bottom of the conduction bands at a point near k = (0, 0, 0.4) in the other. At their nearest, the two edges' k-points lie 0.27 Å⁻¹ apart. The least direct gap within one spin lies at a point near k = (0, 0.33, 0.33). Here k is in the reciprocal axes of the conventional cell."], "on_the_method": {"known_error": "On compounds with a large volume per atom in our tests, it missed measured formation enthalpies by 0.06 eV per atom and volumes by 1.7% on average. Its competing phases and elements may have used any of our builds. Put on one zero, their energies agreed within 0.13 meV per atom in nine of ten, but about one magnetic run in fifty ended in another state."}}, "run_times": {"relaxation_and_ground_state": ["The learned potential PET-MAD, first guess at the structure, which DFT may not use (18 atoms): 16 s on 4 vCPUs (AMD EPYC).", "r²SCAN+rVV10 single point, 12 runs (spin-polarised): from 11 s (18 atoms, 3×3×3 k-mesh) to 49 s (18 atoms, 24 k-points, light settings) on 16 vCPUs (Intel Xeon), summing to 4.9 min.", "r²SCAN+rVV10 single point (18 atoms, 3×3×3 k-mesh, light settings): 19 s on 4 vCPUs (Intel Xeon).", "r²SCAN+rVV10 relaxation, 4 runs (spin-polarised): from 28 s (18 atoms, 72 k-points, 2 steps) to 53 s (36 atoms, 36 k-points, 2 steps) on 16 vCPUs (Intel Xeon), summing to 2.5 min.", "r²SCAN+rVV10 single point, 3 runs (18 atoms, 3×3×3 k-mesh, spin-polarised, light settings): 34 to 78 s each on 16 vCPUs (Intel Xeon), summing to 2.8 min.", "r²SCAN+rVV10 single point with band energies, 3 runs (18 atoms, spin-polarised): from 25 s (3×3×3 k-mesh, bands at 17 k-points) to 42 s (72 k-points, bands at 57 k-points) on 16 vCPUs (Intel Xeon), summing to 1.8 min.", "r²SCAN+rVV10+SOC single point with band energies (18 atoms, 3×3×3 k-mesh, bands at 17 k-points): 66 s on 16 vCPUs (Intel Xeon).", "Together these used 3.5 vCPU-hours."]}}